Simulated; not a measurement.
{"formula": "La2MgTiO6", "space_group": "P2_1/c", "property": "relaxed structure and ground state", "method": {"name": "PBEsol", "program": "VASP 6.6.1", "in_general": "The crystal is relaxed with density functional theory in VASP, a plane-wave PAW code, using PBEsol, a GGA functional, with spin. DFT starts from a learned potential's guess (PET-MAD or PET-OMat) where that lies near the starting structure, and from the starting structure too where the guess goes far. A few collinear magnetic orders are tried wherever a moment survives, and the relaxation keeps the starting symmetry unless such an order lowers it. All this is at 0 K, for perfectly ordered crystals, without zero-point energy, spin–orbit coupling, a Hubbard U or long-range dispersion forces. VASP gives the energies, forces and stresses, and our own optimiser moves the atoms and the cell, with the stress corrected for the finite cutoff."}, "values": {"volume_Å3_per_atom": 12.05, "density_g_per_cm3": 6.15, "formation_energy_eV_per_atom": -3.356, "band_gap_eV": 3.26, "least_direct_gap_eV": 3.26, "magnetic_order": "none"}, "structure": {"cell": {"a": 5.525, "b": 5.575, "c": 9.569, "beta": 125.16}, "sites": [["La", "4e", 0.2572, 0.0368, 0.7494], ["Mg", "2a", 0, 0, 0], ["Ti", "2d", 0.5, 0, 0.5], ["O", "4e", 0.1761, 0.0199, 0.2572], ["O", "4e", 0.2627, 0.7056, 0.0421], ["O", "4e", 0.3393, 0.2189, 0.0444]], "relaxed_in": "PBEsol", "starting_structure": "a measured one from the Crystallography Open Database", "before_relaxation": {"space_group": "P2_1/c", "cell": {"a": 5.547, "b": 5.562, "c": 9.603, "beta": 125.24}, "sites": [["La", "4e", 0.2562, 0.0296, 0.7504], ["Mg", "2a", 0, 0, 0], ["Ti", "2d", 0.5, 0, 0.5], ["O", "4e", 0.1819, 0.0136, 0.2556], ["O", "4e", 0.2623, 0.7013, 0.0328], ["O", "4e", 0.3345, 0.2379, 0.0552]]}}, "measured": ["Measured at an unlisted temperature: a = 5.547 Å, b = 5.562 Å, c = 9.603 Å and β = 125.24° (Lee et al., Journal of Materials Science. Letters 19, 131, 2000; COD 1521493). The relaxed volume is 0.4% smaller. In the measured cell, the relaxed fractional coordinates put every atom within 0.17 Å of its measured place."], "notes_on_the_results": {"notes": ["Relaxed La₂MgTiO₆: space group P2_1/c, 20 atoms in the primitive cell, 12.05 Å³ per atom, 6.15 g/cm³", "Neighbours: La has 8 O at 2.38 to 2.78 Å [2 more O at 3.14 to 3.18 Å]. Mg has 6 O (2 at 2.06 and 4 at 2.07 Å) [MgO₆ octahedron]. Ti has 6 O (2 at 1.95 and 4 at 1.96 Å) [TiO₆ octahedron]. O1 has 1 Ti at 1.96 Å, 1 Mg at 2.06 Å and 2 La at 2.38 and 2.52 Å. O2 has 1 Ti at 1.95 Å, 1 Mg at 2.07 Å and 3 La (1 at 2.41, 1 at 2.64 and 1 at 2.77 Å). O3 has 1 Ti at 1.96 Å, 1 Mg at 2.07 Å and 3 La (1 at 2.41, 1 at 2.63 and 1 at 2.78 Å). The shortest La–Mg distance is 3.24 Å, La–Ti 3.24 Å, La–La 3.86 Å and Mg–Ti 3.91 Å.", "Formation energy: −3.356 eV per atom, from double hcp La (space group P6_3/mmc), hcp Mg (space group P6_3/mmc), ω-Ti (space group P6/mmm; PBEsol puts this form 14 meV per atom lower than hcp Ti) and O₂ molecules.", "Magnetism: no moments survive from a start with parallel spins.", "Band gap (PBEsol): 3.26 eV, direct, at Γ."]}, "run_times": {"this_calculation": ["VASP, PBEsol single point, 2 runs (20 atoms): 50 s (24 k-points, spin-polarised, light settings) and 2.6 min (90 k-points) on 32 vCPUs.", "The learned potential PET-OMat, finite-difference Hessian to precondition DFT's relaxation (20 atoms): 9 s on 4 vCPUs (AMD EPYC).", "VASP, PBEsol relaxation (20 atoms, 24 k-points, 4 steps): 2.9 min on 32 vCPUs (AMD EPYC).", "VASP, PBEsol single point with band energies (20 atoms, 36 k-points, bands at 106 k-points): 7.5 min on 32 vCPUs (AMD EPYC).", "Together these used 7.4 vCPU-hours."]}}